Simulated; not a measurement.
{"formula": "Rh5PdAl4", "space_group": "P4/mmm", "property": "plasma frequency and Fermi velocity", "method": {"name": "r²SCAN", "program": "The DFT code and BoltzTraP2 26.3.1", "known_error": "In our tests on 28 metals, its plasma frequencies missed the measured ones by 13% in the median and were mostly too high, most of all in the magnets Fe and FeSn, at 1.7 and 2.6 times the measured."}, "notes": ["BoltzTraP2 interpolated the bands from 952 irreducible k-points. The sums over the Fermi surface are at 300 K, without spin–orbit coupling. The plasma frequency is Drude's, unscreened. All electrons are taken to have one mean free path λ, which isn't calculated. Correlations that make electrons heavier are left out."], "structure": {"cell": {"a": 2.946, "c": 15.564}, "sites": [["Rh", "1a", 0, 0, 0], ["Rh", "2g", 0, 0, 0.191], ["Rh", "2g", 0, 0, 0.3804], ["Pd", "1d", 0.5, 0.5, 0.5], ["Al", "2h", 0.5, 0.5, 0.0973], ["Al", "2h", 0.5, 0.5, 0.2927]], "relaxed_in": "r²SCAN", "starting_structure": "a calculated one from the Alexandria database"}, "values": {"plasma_frequency_eV": 4.05, "rms_fermi_velocity_1e5_m_per_s": 4.19, "resistivity_times_mean_free_path_1e-16_ohm_m2": 13.8, "lowest_plasma_frequency_eV": 2.18, "highest_plasma_frequency_eV": 4.71, "resistivity_times_mean_free_path_along_best_axis_1e-16_ohm_m2": 10.3, "resistivity_times_mean_free_path_along_worst_axis_1e-16_ohm_m2": 41.0}, "ground_state": {"method": "r²SCAN", "program": "dft", "energy_above_hull_meV_per_atom": 33, "magnetic_order": "none"}, "notes_on_the_results": {"notes": ["The plasma frequency is 4.71 eV in the ab plane and 2.18 along c, with a root mean square of 4.05. On their own k-mesh, these sums have 0.48 states per eV and atom at the Fermi level.", "The resistivity times λ is 10.3 × 10⁻¹⁶ Ω m² in the ab plane and 41.0 along c, with a harmonic mean of 13.8."]}, "run_times": {"this_property": ["r²SCAN single point with band energies (10 atoms, 507 k-points, bands at 70 k-points): 20 s on 4 vCPUs (AMD EPYC).", "r²SCAN single point with band energies, 6 runs (10 atoms, 507 k-points): from 8 s (bands at 156 k-points) to 16 s (bands at 952 k-points) on 16 vCPUs (AMD EPYC), summing to 71 s.", "BoltzTraP2, band interpolation and Boltzmann transport, 4 runs (10 atoms): from 5 s (12 bands, 70 irreducible k-points) to 14 s (13 bands, 952 irreducible k-points) on 4 vCPUs (AMD EPYC), summing to 36 s.", "Together these used 23 vCPU-minutes."]}}